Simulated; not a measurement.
{"formula": "Sr3RhGe3", "space_group": "Cmcm", "property": "relaxed structure and formation energy", "method": {"name": "r²SCAN", "program": "dft", "known_error": "On alloys and other crystals with few anions or none in our tests, it missed measured formation enthalpies by 0.05 eV per atom and volumes by 1.5% on average. Its competing phases and elements may have used any of our builds. Put on one zero, their energies agreed within 0.13 meV per atom in nine of ten, but about one magnetic run in fifty ended in another state."}, "notes": ["A learned potential took the relaxation's first steps, and DFT finished it. No distortion of lower symmetry was looked for, except any that an order of spins or orbitals brings, so the crystal may be unstable against one.", "The hull is built from a list of measured and predicted phases of these elements, in the same method. Most of those were relaxed by a learned potential and then loosely by DFT, which in a few left the potential's cell as it was.", "In our tests the cohesive energies of 22 transition metals missed by 0.4 eV per atom on average, and a compound carries its elements' errors in proportion.", "The states at the Fermi level are averaged over about 0.1 eV.", "A label such as Sr1 counts that element's sites, in the structure's order.", "The formation energy is relative to fcc Sr (ferromagnetic in r²SCAN, unlike the real metal; the moments lower that metal by about 8 meV per Sr atom), fcc Rh and diamond Ge.", "Our list of phases has no other structure of this formula, so none was compared."], "values": {"formation_energy_eV_per_atom": -0.632, "energy_above_hull_meV_per_atom": 120, "cohesive_energy_eV_per_atom": 3.84, "band_gap_eV": 0.0, "states_at_fermi_level_per_eV_per_atom": 0.54, "unenhanced_sommerfeld_coefficient_mJ_per_K2_per_mol_of_atoms": 1.27, "density_g_per_cm3": 5.51, "volume_Å3_per_atom": 25.12, "magnetic_order": "none", "dimensions_of_bonding": 3, "is_polar": false, "nearest_neighbours_Å": {"Rh–Ge": 2.6, "Ge–Ge": 2.76, "Sr–Ge": 3.17}, "neighbours": {"Sr1": "7 Ge (2 at 3.18, 4 at 3.30 and 1 at 3.37 Å), 2 Rh at 3.54 Å and 6 Sr (2 at 3.83 and 4 at 3.90 Å)", "Sr2": "6 Ge (2 at 3.17, 2 at 3.26 and 2 at 3.27 Å), 3 Rh (1 at 3.40 and 2 at 3.69 Å) and 5 Sr (2 at 3.66, 1 at 3.83 and 2 at 3.90 Å)", "Rh": "4 Ge at 2.60 Å and 8 Sr (2 at 3.40, 2 at 3.54 and 4 at 3.69 Å)", "Ge1": "2 Ge at 2.76 Å (115° apart) and 7 Sr (4 at 3.17, 2 at 3.18 and 1 at 3.37 Å)", "Ge2": "2 Rh at 2.60 Å, 2 Ge at 2.76 and 2.77 Å and 6 Sr (2 at 3.26, 2 at 3.27 and 2 at 3.30 Å)"}, "lowest_mixture_of_other_formulas": [{"formula": "SrGe", "space_group": "Cmcm", "share_of_atoms": 0.429, "formation_energy_eV_per_atom": -0.721, "structure_is_from": "the Materials Project"}, {"formula": "SrRh2Ge2", "space_group": "I4/mmm", "share_of_atoms": 0.357, "formation_energy_eV_per_atom": -0.85, "structure_is_from": "the Materials Project"}, {"formula": "Sr2Ge", "space_group": "Pnma", "share_of_atoms": 0.214, "formation_energy_eV_per_atom": -0.649, "structure_is_from": "the Materials Project"}], "energy_above_that_mixture_meV_per_atom": 120}, "structure": {"cell": {"a": 4.391, "b": 11.331, "c": 14.137}, "sites": [["Sr", "4c", 0, 0.0115, 0.25], ["Sr", "8f", 0, 0.2715, 0.602], ["Rh", "4a", 0, 0, 0], ["Ge", "4c", 0, 0.3087, 0.25], ["Ge", "8f", 0, 0.4402, 0.0854]], "relaxed_in": "r²SCAN", "before_relaxation": {"source": "a calculated one from the Alexandria database", "space_group": "Cmcm", "cell": {"a": 4.409, "b": 11.404, "c": 14.237}, "sites": [["Sr", "4c", 0, 0.0111, 0.25], ["Sr", "8f", 0, 0.2729, 0.6018], ["Rh", "4a", 0, 0, 0], ["Ge", "4c", 0, 0.307, 0.25], ["Ge", "8f", 0, 0.4396, 0.086]]}}, "notes_on_the_results": {"notes": ["No lower state came from starting with parallel or opposed spins."]}, "run_times": {"relaxation_and_ground_state": ["The learned potential PET-MAD, first guess at the structure, which DFT may not use (14 atoms): 13 s on 4 vCPUs (AMD EPYC).", "r²SCAN single point, 2 runs (14 atoms): 15 s (96 k-points, light settings) and 41 s (24 k-points, spin-polarised) on 4 vCPUs (Intel Xeon).", "r²SCAN single point, 8 runs: from 9 s (14 atoms, 96 k-points, spin-polarised, light settings) to 32 s (28 atoms, 48 k-points, spin-polarised, light settings) on 16 vCPUs, summing to 2.7 min.", "r²SCAN relaxation (14 atoms, 180 k-points, 5 steps): 20 s on 16 vCPUs (AMD EPYC).", "r²SCAN single point with band energies (14 atoms, 180 k-points, bands at 150 k-points): 31 s on 16 vCPUs (Intel Xeon).", "Together these used 61 vCPU-minutes."]}}